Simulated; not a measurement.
{"formula": "In2CrTeO8", "space_group": "Cmmm", "property": "phonon spectrum", "method": {"name": "harmonic phonons by finite displacements in r²SCAN", "program": "The DFT code for the forces and phonopy 4.13 for the interpolation, with our own scripts for the force constants and sums", "known_error": "In our tests of r²SCAN on magnetic insulators, mostly with a U, the highest optical frequency at Γ, without any longitudinal shift, was typically 1% from the measured one and at worst 35% (17 crystals), and the entropy, which lacks the spins' part, up to 22% too low (4)."}, "notes": ["The force constants are from frozen waves at 8 distinct wavevectors, on a superlattice that is at least 9 Å across.", "Its magnetic state has less symmetry than its space group, as has any distortion that comes with it, which can split modes, and where it makes two kinds of one named point, the softer is listed.", "The LO–TO splitting is from Born charges and ε∞ found by perturbation theory with PBEsol+U, on the crystal as relaxed in PBEsol+U, with a U of 2.8 eV on Cr, so the longitudinal modes and the highest frequency are less sure than the rest.", "The optical frequencies at Γ are without the shift of the longitudinal modes.", "On a superlattice under 10 Å across the displacements may be off by 5% or more, since it has few of the long waves on which they rest.", "The sums over the modes are given whether or not the crystal survives to each temperature, and leave out anharmonicity, thermal expansion and the spins' part.", "An instability between the calculated wavevectors could be missed, as could a weak one to a uniform strain.", "The Debye temperature is that of a Debye spectrum with the same mean frequency, and can lie far from the usual one, which rests on the sound waves.", "The dispersion's lines are in the reciprocal axes of the conventional cell, and run from Γ up to the wave that doubles the primitive cell. A point with * is interpolated, which is least sure for the lowest branches, and can make a real mode imaginary. At ζ = 0 the longitudinal modes have their shift for that direction. On a superlattice under 10 Å across, a low mode with * can be off by half or more, as one was in our test of HfVGe. The moments make some equivalent directions unlike. Each line is only one of those, and its indices don't say which.", "Wavevectors q are in the reciprocal axes of the conventional cell.", "The values leave out spin–orbit coupling.", "The remaining notes are on the crystal's structure and ground state.", "r²SCAN can choose the wrong magnetic order, or give one to a crystal that really has none."], "caution": "The crystal's structure or ground state is in some doubt; see the notes after the results.", "values": {"has_imaginary_modes": false, "highest_frequency_cm-1": 812, "optical_frequencies_at_gamma_cm-1": [100, 104, 123, 157, 182, 191, 227, 233, 262, 269, 277, 292, 303, 318, 320, 388, 392, 395, 409, 451, 458, 511, 526, 535, 553, 566, 591, 591, 647, 674, 687, 716, 777], "highest_longitudinal_frequency_at_gamma_cm-1": 802, "frequencies_at_zone_boundary_cm-1": {"q = (0, 0, 1/2)": [61, 93, 97, 109, 157, 180, 185, 195, 197, 203, 205, 224, 240, 252, 256, 301, 342, 355, 373, 381, 391, 454, 496, 512, 525, 527, 550, 561, 585, 601, 611, 653, 673, 693, 734, 768], "q = (1, 0, 0)": [72, 73, 86, 89, 132, 134, 152, 180, 215, 218, 231, 234, 275, 295, 296, 297, 314, 331, 344, 399, 401, 436, 461, 471, 479, 512, 527, 540, 548, 576, 610, 672, 698, 711, 732, 792], "q = (1, 0, 1/2)": [83, 105, 107, 113, 168, 193, 195, 199, 204, 205, 210, 223, 233, 256, 268, 310, 314, 320, 374, 393, 401, 424, 472, 479, 506, 521, 526, 527, 560, 561, 598, 671, 699, 708, 746, 780], "q = (1/2, 1/2, 0)": [105, 114, 119, 123, 138, 139, 160, 173, 191, 203, 207, 219, 254, 289, 289, 305, 333, 346, 372, 390, 397, 414, 468, 477, 487, 500, 528, 561, 570, 602, 648, 670, 688, 709, 756, 800], "q = (1/2, 1/2, 1/2)": [123, 128, 131, 146, 146, 151, 156, 176, 176, 213, 237, 242, 248, 256, 282, 307, 336, 343, 344, 368, 396, 459, 462, 467, 516, 528, 533, 539, 568, 587, 648, 684, 699, 731, 734, 773]}, "dispersion_cm-1": {"(ζ, 0, 0)": {"ζ = 0": [0, 0, 0, 100, 104, 123, 157, 182, 191, 233, 250, 262, 269, 292, 297, 303, 318, 320, 388, 392, 395, 412, 451, 458, 526, 535, 553, 566, 591, 591, 594, 647, 687, 716, 777, 802], "ζ = 1/2*": [63, 106, 115, 125, 133, 143, 173, 179, 196, 208, 215, 215, 255, 290, 297, 307, 330, 348, 364, 391, 397, 420, 469, 475, 484, 505, 552, 553, 583, 598, 630, 656, 694, 714, 751, 811], "ζ = 1": [72, 73, 86, 89, 132, 134, 152, 180, 215, 218, 231, 234, 275, 295, 296, 297, 314, 331, 344, 399, 401, 436, 461, 471, 479, 512, 527, 540, 548, 576, 610, 672, 698, 711, 732, 792]}, "(0, ζ, 0)": {"ζ = 0": [0, 0, 0, 100, 104, 123, 157, 185, 227, 227, 259, 262, 269, 277, 303, 313, 318, 320, 388, 392, 395, 409, 458, 461, 511, 526, 535, 553, 566, 591, 647, 674, 676, 687, 716, 777], "ζ = 1/2*": [47, 62, 97, 107, 143, 143, 156, 162, 198, 218, 230, 244, 273, 288, 300, 307, 310, 335, 356, 389, 402, 429, 460, 460, 511, 518, 519, 523, 571, 602, 609, 673, 687, 707, 729, 788], "ζ = 1": [72, 73, 86, 89, 132, 134, 152, 180, 215, 218, 231, 234, 275, 295, 296, 297, 314, 331, 344, 399, 401, 436, 461, 471, 479, 512, 527, 540, 548, 576, 610, 672, 698, 711, 732, 792]}, "(0, 0, ζ)": {"ζ = 0": [0, 0, 0, 100, 104, 123, 163, 182, 191, 227, 233, 262, 269, 277, 292, 303, 318, 359, 388, 395, 409, 451, 458, 510, 511, 535, 553, 566, 583, 591, 610, 647, 674, 699, 716, 777], "ζ = 1/4*": [36, 59, 103, 109, 111, 123, 184, 192, 200, 216, 233, 234, 247, 250, 281, 326, 336, 337, 383, 388, 400, 453, 477, 511, 515, 533, 557, 560, 588, 592, 610, 651, 674, 694, 726, 773], "ζ = 1/2": [61, 93, 97, 109, 157, 180, 185, 195, 197, 203, 205, 224, 240, 252, 256, 301, 342, 355, 373, 381, 391, 454, 496, 512, 525, 527, 550, 561, 585, 601, 611, 653, 673, 693, 734, 768]}}, "density_of_states": {"bin_width_cm-1": 50, "percent_of_modes": [0, 3, 11, 10, 11, 6, 9, 7, 4, 7, 8, 7, 3, 6, 5, 3, 0]}, "mean_frequency_cm-1": 381, "mean_frequency_by_element_cm-1": {"In": 178, "Cr": 311, "Te": 252, "O": 456}, "debye_temperature_of_the_mean_frequency_K": 731, "widest_gap_cm-1": 0, "zero_point_energy_meV_per_atom": 70.8, "vibrational_free_energy_meV_per_atom": {"50 K": 71, "100 K": 70, "200 K": 62, "298 K": 47, "600 K": -34, "1000 K": -196}, "vibrational_entropy_J_per_K_mol_atoms": {"50 K": 0.9, "100 K": 4.0, "200 K": 11.3, "298 K": 17.9, "600 K": 32.6, "1000 K": 44.7}, "isochoric_heat_capacity_J_per_K_mol_atoms": {"50 K": 2.3, "100 K": 7.1, "200 K": 14.3, "298 K": 18.5, "600 K": 22.9, "1000 K": 24.2}, "isochoric_specific_heat_at_298_K_J_per_g_K": 0.413, "mean_on_site_force_constant_N_per_m": {"In": 288, "Cr": 358, "Te": 660, "O": 230}, "rms_displacement_along_one_axis_at_298_K_Å": {"In": 0.063, "Cr": 0.06, "Te": 0.052, "O": 0.078}, "rms_displacement_along_one_axis_at_0_K_Å": {"In": 0.032, "Cr": 0.036, "Te": 0.027, "O": 0.055}, "rms_displacement_by_axis_at_298_K_Å": {"In": {"a": 0.065, "b": 0.071, "c": 0.052}, "Cr": {"a": 0.053, "b": 0.067, "c": 0.057}, "Te": {"a": 0.049, "b": 0.058, "c": 0.048}, "O": {"a": 0.076, "b": 0.09, "c": 0.067}}}, "structure": {"cell": {"a": 6.569, "b": 6.861, "c": 6.245}, "sites": [["In", "4k", 0, 0, 0.2448], ["Cr", "2b", 0.5, 0, 0], ["Te", "2c", 0.5, 0, 0.5], ["O", "4g", 0.2216, 0, 0], ["O", "4h", 0.2103, 0, 0.5], ["O", "8n", 0, 0.3207, 0.2566]], "relaxed_in": "r²SCAN", "starting_structure": "a calculated one from the Alexandria database"}, "ground_state": {"method": "r²SCAN", "program": "dft", "energy_above_hull_meV_per_atom": 92, "magnetic_order": "antiferromagnetic"}, "notes_on_the_results": {"notes": ["The zone's boundary is listed only where a wave doubles the cell. The softest mode there has 53% of its kinetic energy on In, 35% on Te and 13% on O, and moves the atoms mostly along b.", "The spectrum has no gap wider than 6 cm⁻¹.", "The forces are those of its calculated antiferromagnetic order at 0 K.", "The remaining notes are on the crystal's structure and ground state.", "Without a U, the gap in r²SCAN of a compound with moments on an open d shell can be several times too narrow."]}, "run_times": {"this_property": ["r²SCAN single point, 102 runs (spin-polarised): from 25 s (24 atoms, 240 k-points) to 4.1 min (48 atoms, 120 k-points) on 16 vCPUs (AMD EPYC), summing to 2.8 h.", "PBEsol+U single point, 4 runs (24 atoms, spin-polarised): from 13 s (16 k-points, light settings) to 26 s (32 k-points) on 4 vCPUs, summing to 74 s.", "PBEsol+U single point (24 atoms, 128 k-points, spin-polarised): 16 s on 16 vCPUs (AMD EPYC).", "PBEsol+U search for the lowest filling of the orbitals, 2 runs (24 atoms, 12 k-points, spin-polarised, light settings): 13 to 80 s each on 4 vCPUs (Intel Xeon).", "PBEsol+U relaxation (24 atoms, 72 k-points, spin-polarised, 6 steps): 22 s on 16 vCPUs (AMD EPYC).", "PBEsol+U single point with band energies, 2 runs (24 atoms, 128 k-points, spin-polarised): 14 s (bands at 10 k-points) and 36 s (bands at 132 k-points) on 16 vCPUs (AMD EPYC).", "PBEsol+U DFPT permittivity and Born charges with their ground state (24 atoms, 128 k-points, further k-points of its own for the field's response, spin-polarised): 74 s on 16 vCPUs (AMD EPYC).", "phonopy, phonon spectrum and thermal properties from given force constants (12 atoms): 4 s on 4 vCPUs (AMD EPYC).", "phonopy, phonon density of states from given force constants (12 atoms): 3 s on 4 vCPUs (AMD EPYC).", "phonopy, phonon dispersion from given force constants (12 atoms): 2 s on 4 vCPUs (AMD EPYC).", "Together these used 45 vCPU-hours."]}}